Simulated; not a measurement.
{"formula": "CaTiSiO5", "space_group": "C2/c", "property": "point defect", "of": {"defect": "Al on Ti's site"}, "method": {"name": "r²SCAN supercell at one k-point, searched from several starting structures in PBEsol, relaxed in VASP, given its energies by single points in our DFT code, corrected for its size, and set against HSE06's band edges", "program": "VASP 6.6.1 for the supercells' structures, with our DFT code for their energies, our DFT code for the band edges and the permittivity, and pydefect 0.10.1 for the correction", "known_error": "Twenty-four acceptors' levels were 0.26 eV from measured ones on average, and mostly too deep; formation energies were 0.5 eV off for Schottky and Frenkel pairs, nearly all in halides, and a like calculation of neutral oxygen vacancies was 0.8 eV off. All those tests but the oxygen vacancies' had VASP's energies for the supercells, and not our DFT code's. The cells weren't relaxed again in our DFT code, which would usually change the energies only slightly. A capture's relaxation and emission peak are more sensitive to that."}, "notes": ["Charges from +3 to −1 were calculated, in a supercell of 80 atoms whose images lie 9.9 Å apart. There, at one mean-value k-point, away from Γ, VASP relaxed 16 defect structures with PBEsol, and then, with r²SCAN, the best at each charge that the defect held. A relaxation stops, often at its first step in the second functional, once it is predicted to gain under 4 meV more in the first or 8 meV in the second, and that gain is counted. One that runs out of steps may have up to 50 meV left. The size correction (after Kumagai and Oba) uses a static permittivity of 13 to 191 by axis.", "Its structure at a charge of +1 isn't described here, and may differ by bonds that are broken or made. Only the nearest neighbours are listed, so longer bonds may be left out. In such a compound of Ti, HSE06's gap may be too wide as well as too narrow, and the levels' depths err with it. The edges' error also passes into the formation energies of charged states, and of those with a shallow or localised carrier.", "The remaining notes are on the crystal's structure and ground state.", "A measured crystal that otherwise matches it is reported with a distortion to a lower symmetry, which the calculated one lacks.", "In a wide-gap oxide of Ti, V, Nb, Ta, Mo or W, the gap in r²SCAN is typically 0 to 15% below the measured edge of absorption, by our tests."], "caution": "Some of these results are doubtful; see the notes after them.", "structure": {"cell": {"a": 6.574, "b": 8.697, "c": 7.038, "beta": 113.81}, "sites": [["Ca", "4e", 0, 0.3296, 0.25], ["Ti", "4a", 0, 0, 0], ["Si", "4e", 0, 0.681, 0.25], ["O", "4e", 0, 0.0702, 0.25], ["O", "8f", 0.1013, 0.2125, 0.6169], ["O", "8f", 0.1853, 0.4352, 0.9102]], "relaxed_in": "r²SCAN", "starting_structure": "a calculated one from the Materials Project"}, "values": {"host_band_gap_eV": 4.69, "stable_charges": null, "transition_levels": [{"charges": "+2/+1", "above_valence_band_eV": null, "below_conduction_band_eV": null}, {"charges": "+1/0", "above_valence_band_eV": null, "below_conduction_band_eV": null}, {"charges": "0/-1", "above_valence_band_eV": 1.21, "below_conduction_band_eV": 3.48}], "formation_energy_with_fermi_level_at_valence_band_top_eV": {"+2": null, "+1": null, "0": 1.61, "-1": 2.82}, "formation_energy_with_fermi_level_in_mid_gap_eV": 0.48, "growth_for_these_energies": {"favours_the_defect": "most", "chemical_potentials_from_elements_at_0_K_eV": {"Al": -6.62, "Ti": -7.82}, "in_equilibrium_with": ["O₂ gas at 1000 K and 1 bar", "solid Al₂O₃ from the Materials Project", "solid Ca₃Al₂Si₃O₁₂ from the Materials Project"]}, "unpaired_electrons": {"+2": null, "+1": 0, "0": 1, "-1": 0}, "capture_of_a_carrier": {"charge_before": 0, "captures": "electron", "zero_phonon_line_eV": 3.48, "relaxation_energy_eV": 1.57, "mean_phonon_energy_meV": 70, "huang_rhys_factor": 22.3, "classical_barrier_to_nonradiative_capture_eV": 0.58, "emission_peak_if_radiative_eV": 1.91, "emission_width_at_300_K_eV": 0.84}}, "ground_state": {"method": "r²SCAN", "program": "our DFT code", "energy_above_hull_meV_per_atom": 0, "magnetic_order": "none"}, "notes_on_the_results": {"notes": ["Aligned by the mean electrostatic potential, HSE06's valence-band top lies 0.75 eV below r²SCAN's, and its conduction-band bottom 0.48 eV above r²SCAN's, whose gap is 3.46 eV with the supercell's settings. Unless it is said below, a deep level stays put while those edges move, so its depth changes by that edge's shift.", "The formation energies and levels are from single points in our DFT code with r²SCAN, at the same k-point, on the structures that VASP relaxed: the perfect cell's and the defect's at charges of +3, +2, +1, 0 and −1. The elements' energies are our DFT code's too, as the chemical potentials are. The structures, the spins, the orbitals that decide which states count and the relaxation that follows a capture are VASP's. So are r²SCAN's own gap and band edges above, and the energy by which the perfect crystal traps a carrier, which therefore compares only roughly with the energies here.", "At a charge of −1, it has 6 O at 1.83 to 1.99 Å, where Ti had 6 O at 1.86 to 2.02 Å. At a charge of 0, with one unpaired electron and 68% of the atoms' spin on one O, it has 6 O at 1.79 to 1.98 Å, where Ti had 6 O at 1.86 to 2.02 Å. At a charge of +2, with one unpaired electron and 91% of the atoms' spin on two O, it has 5 O at 1.72 to 1.96 Å, where Ti had 6 O at 1.86 to 2.02 Å (of which 1 O is now 2.29 Å away), and lies 0.4 Å off the site, and one O atom has moved 1.0 Å off its site, and two O have formed a bond of 1.35 Å.", "At a charge of 0 the defect can capture an electron from the conduction-band bottom, which frees 3.48 eV. The atoms then move, by 2.2 amu^½ Å in mass-weighted distance, and give 1.57 eV to phonons, so the emission peaks at 1.91 eV. Of that relaxation, 0.43 eV is the correction for the cell's size, mostly for the ions' polarisation beyond it. The motion and its forces are only those within the cell. By the forces that set off that motion, the phonons' mean energy is 70 meV, and so the Huang–Rhys factor is 22. That makes the band 0.78 eV wide at half its height in the cold, and 0.84 eV at 300 K. The two states' parabolas cross 0.58 eV up, which is the classical barrier to capture without light. Any error in HSE06's gap passes into these energies. Stiff modes rule the phonons' mean energy, so the Huang–Rhys factor is a lower bound. The electron is taken from its band's edge, though by this method it first traps itself in this crystal, by 0.60 eV, which would lower the zero-phonon line by as much. In our tests in GaN, this method's emission peaks were 0.15 to 0.9 eV too low.", "The closed shell at a charge of +1 came out unstable beside a stable open one, from whose structure it wasn't started. So a lower form or spin of it may have been missed, and its energy and levels aren't settled.", "These numbers aren't settled, and are only for information. With the Fermi level at the valence-band top, the formation energy came out at 1.75 eV at a charge of +1.", "O₂ is taken as no richer than at 1000 K and 1 bar, and all else is at 0 K. With the Fermi level near enough to the valence-band top, or less than 1.87 eV below the conduction-band bottom, its energy is below zero, so it would form until it had pushed the Fermi level back.", "With two or more holes, this defect may have a lower structure than the search found, since two O atoms can then bond, and not every pair was tried. So the values that this is likeliest to change aren't given, and the others are for the structures that were found."]}, "run_times": {"this_property": ["Our DFT code, r²SCAN single point (16 atoms, 48 k-points): 8 s on 4 vCPUs (AMD EPYC).", "Our DFT code, HSE06 single point with band energies (16 atoms, 30 k-points, bands at 5 k-points): 61 s on 16 vCPUs (AMD EPYC).", "Our DFT code, r²SCAN single point with band energies (16 atoms, 120 k-points, bands at 4 k-points): 12 s on 4 vCPUs (AMD EPYC).", "Our DFT code, r²SCAN DFPT Γ-point phonons, permittivity and Born charges with their ground state (16 atoms, 48 k-points, further k-points of its own for the field's response): 27 s on 16 vCPUs (AMD EPYC).", "Our DFT code, r²SCAN DFPT Γ-point phonons with their ground state (16 atoms, 245 k-points): 56 s on 16 vCPUs (AMD EPYC).", "pydefect, finite-size charge corrections, 19 runs: 3 to 5 s each on 4 vCPUs (AMD EPYC), summing to 79 s.", "Our DFT code, r²SCAN single point, 6 runs (80 atoms, 1 k-point): from 18 s to 55 s (spin-polarised, charged cell) on 4 vCPUs (Intel Xeon), summing to 3.6 min.", "Its runs, timed or not, include those on the perfect crystal, and any on an element, but not those behind its hull of competing phases."]}}